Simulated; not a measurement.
{"material": "amorphous Zr₀.₉P₀.₁O₂.₀₅ on 4H-SiC", "family": "amorphous insulators on GaN and silicon carbide", "design": {"channel": "4H-SiC", "host": "Zr", "guest": "P", "share": 0.1, "nitrogen": 0}, "what": "one cell of amorphous Zr₀.₉P₀.₁O₂.₀₅", "formula": "Zr31O72P4", "method": "Quenched from the melt with the learned potential PET-MAD, which also gave the vibrations, and relaxed with its cell in r²SCAN (our DFT code). The gap with vibrations is from one snapshot, so its difference from the gap at rest is noisy. A gap is at Γ. It passes over one filled level for every 20 anions, and up to as many empty ones that are spread over fewer than ten atoms. The optical permittivity is from r²SCAN in VASP.", "check_against_measurements": {"summary": "Barriers for holes were compared with 18 photoemission values from three groups, mostly of simple oxides on GaN. A change of insulator within one group's values was 0.63 eV off, against 1.03 eV for predicting no change, but among the metal oxides alone it was hardly better than predicting no change. Barriers for electrons failed the same check (1.6 eV off, no better than no change), and oxynitrides, the interface's own dipole and the other properties are unchecked.", "properties": {"barrier for holes": {"bar": "missed, with an error in a change of 0.63 eV, where 0.5 was allowed and predicting no change gives 1.03", "least_change_taken_as_resolved": "0.65 eV"}}, "failed": {"barrier for electrons": "an error in a change of 1.63 eV, against a bar of 0.50 and 1.60 for predicting no change"}}, "known_limit": "Against 12 measured cases on GaN and SiC, ten of this method's conduction edges were within about 0.8 eV, as often high as low. MgO's was about 3 eV too low, and that of an oxide of Al and Ti 1.5 eV too high. So a change in the barrier for electrons between insulators was no better than predicting none.", "caveats": ["By our own rule, a cell is partly crystallised if its cations' strongest Bragg peak is over half a perfect crystal's. Glassy ones have 0.15 to 0.4 of it, and some lie between.", "The hybrid's gaps of these glasses can miss those of real films by about 2 eV either way. Silica's is 9.9 eV against a measured 8.9 (Afanas'ev and Stesmans, 2000), and MgO's barriers on GaN are 2.3 eV for holes and 0.1 for electrons, against a measured 1.2 and 2.8 (Supardan and colleagues, 2019)."], "quench_ps": 14.1, "partly_crystallised": false, "density_g_cm3": 4.648, "optical_permittivity_zz": 4.104, "gap_ev": {"r2scan": 4.224, "hse06": 5.322, "dielectric_dependent_pbe0": 6.03, "dielectric_dependent_pbe0_with_vibrations": 5.643}, "cations": {"P": {"anions_around": 4.0, "median_bond_angstrom": 1.536}, "Zr": {"anions_around": 6.548, "median_bond_angstrom": 2.134}}, "largest_force_left_ev_angstrom": 0.042, "structure_from_learned_potential": {"lattice_angstrom": [[11.407, 0.0, 0.0], [0.0, 11.407, 0.0], [0.0, 0.0, 11.407]], "sites_fractional": [["O", 0.3739, 0.7512, 0.1347], ["Zr", 0.9687, 0.2526, 0.8479], ["O", 0.6355, 0.3768, 0.84], ["O", 0.9622, 0.6536, 0.852], ["Zr", 0.7682, 0.8952, 0.5094], ["Zr", 0.248, 0.3326, 0.7511], ["Zr", 0.9, 0.3844, 0.4485], ["Zr", 0.2676, 0.0304, 0.3388], ["Zr", 0.1028, 0.8643, 0.6217], ["Zr", 0.13, 0.5443, 0.4839], ["O", 0.4388, 0.7579, 0.4044], ["O", 0.5563, 0.1229, 0.7989], ["O", 0.1851, 0.494, 0.8275], ["O", 0.4219, 0.8197, 0.9375], ["O", 0.9277, 0.0806, 0.9121], ["O", 0.3884, 0.0371, 0.4919], ["O", 0.2764, 0.2167, 0.6113], ["Zr", 0.704, 0.7838, 0.9819], ["O", 0.6336, 0.936, 0.8948], ["O", 0.8175, 0.9005, 0.0672], ["O", 0.5901, 0.1887, 0.5803], ["O", 0.87, 0.0956, 0.1566], ["O", 0.6698, 0.5571, 0.6732], ["Zr", 0.5209, 0.2669, 0.9035], ["O", 0.0762, 0.2758, 0.7005], ["O", 0.8559, 0.8736, 0.3274], ["O", 0.2856, 0.8644, 0.2901], ["O", 0.4587, 0.5744, 0.2683], ["O", 0.4511, 0.0235, 0.2788], ["O", 0.7843, 0.6401, 0.0188], ["O", 0.7545, 0.3504, 0.5547], ["O", 0.0646, 0.4127, 0.3673], ["Zr", 0.2491, 0.1853, 0.0126], ["Zr", 0.0327, 0.8531, 0.3547], ["Zr", 0.5682, 0.0742, 0.4238], ["O", 0.4391, 0.1135, 0.0241], ["O", 0.089, 0.669, 0.6155], ["O", 0.1445, 0.0568, 0.0084], ["O", 0.8962, 0.3101, 0.003], ["Zr", 0.7822, 0.1714, 0.5829], ["O", 0.8197, 0.2045, 0.7551], ["Zr", 0.0475, 0.538, 0.7279], ["O", 0.3326, 0.1752, 0.843], ["O", 0.1469, 0.2965, 0.9078], ["O", 0.6314, 0.9031, 0.3502], ["O", 0.0333, 0.527, 0.0487], ["O", 0.645, 0.1178, 0.2156], ["Zr", 0.4663, 0.4301, 0.3852], ["P", 0.7512, 0.4346, 0.2601], ["O", 0.4963, 0.6226, 0.012], ["O", 0.9703, 0.488, 0.5655], ["Zr", 0.2974, 0.6611, 0.2835], ["Zr", 0.4287, 0.1362, 0.6609], ["O", 0.85, 0.8451, 0.8558], ["O", 0.5139, 0.7154, 0.6564], ["Zr", 0.2085, 0.3331, 0.283], ["Zr", 0.7701, 0.0426, 0.8387], ["O", 0.7978, 0.3102, 0.2934], ["Zr", 0.9915, 0.9861, 0.0636], ["O", 0.0927, 0.0343, 0.6683], ["O", 0.2904, 0.1542, 0.1993], ["Zr", 0.4674, 0.471, 0.1147], ["Zr", 0.7458, 0.9618, 0.2148], ["O", 0.4991, 0.2396, 0.3712], ["O", 0.9419, 0.2168, 0.5053], ["O", 0.5677, 0.3147, 0.0859], ["Zr", 0.8821, 0.501, 0.9806], ["Zr", 0.4764, 0.1903, 0.1931], ["O", 0.7913, 0.0031, 0.6585], ["O", 0.4454, 0.322, 0.7316], ["P", 0.6413, 0.6865, 0.6918], ["O", 0.6111, 0.8464, 0.1316], ["O", 0.2647, 0.8231, 0.582], ["O", 0.0169, 0.8153, 0.9992], ["Zr", 0.468, 0.988, 0.8874], ["Zr", 0.61, 0.3912, 0.6642], ["O", 0.1284, 0.9741, 0.4491], ["P", 0.9719, 0.788, 0.8759], ["Zr", 0.1104, 0.1614, 0.561], ["Zr", 0.7689, 0.231, 0.1033], ["O", 0.9282, 0.4322, 0.818], ["O", 0.499, 0.4558, 0.5446], ["O", 0.1631, 0.3236, 0.1194], ["O", 0.1828, 0.1947, 0.3912], ["Zr", 0.4827, 0.8503, 0.2592], ["O", 0.6187, 0.4419, 0.2792], ["O", 0.7512, 0.0691, 0.4382], ["Zr", 0.1922, 0.475, 0.0074], ["O", 0.6963, 0.16, 0.9652], ["O", 0.8194, 0.5178, 0.3388], ["O", 0.9508, 0.8522, 0.5226], ["O", 0.1293, 0.689, 0.3603], ["P", 0.3896, 0.7082, 0.0043], ["O", 0.282, 0.6479, 0.9594], ["O", 0.7695, 0.4398, 0.127], ["O", 0.2842, 0.4923, 0.3898], ["O", 0.6553, 0.7139, 0.8205], ["O", 0.5852, 0.9473, 0.556], ["O", 0.3869, 0.353, 0.228], ["O", 0.725, 0.7546, 0.6095], ["Zr", 0.4324, 0.8471, 0.5682], ["O", 0.0618, 0.8363, 0.7912], ["O", 0.4048, 0.9675, 0.725], ["O", 0.1959, 0.4555, 0.6168], ["O", 0.0672, 0.9534, 0.2195], ["O", 0.272, 0.5369, 0.1565], ["O", 0.372, 0.3813, 0.9835]]}, "structure_after_r2scan": {"lattice_angstrom": [[11.38, 0.255, 0.194], [0.255, 10.983, -0.275], [0.194, -0.275, 11.747]], "sites_fractional": [["O", 0.3468, 0.7808, 0.1319], ["Zr", 0.9716, 0.2442, 0.8393], ["O", 0.6242, 0.3815, 0.8392], ["O", 0.9699, 0.6525, 0.8535], ["Zr", 0.7833, 0.8711, 0.5111], ["Zr", 0.2547, 0.3226, 0.7631], ["Zr", 0.9046, 0.3905, 0.4525], ["Zr", 0.2818, 0.0364, 0.3483], ["Zr", 0.103, 0.8686, 0.6374], ["Zr", 0.1426, 0.5457, 0.4954], ["O", 0.4076, 0.7802, 0.3853], ["O", 0.5711, 0.12, 0.7903], ["O", 0.1852, 0.4866, 0.839], ["O", 0.3796, 0.8306, 0.9287], ["O", 0.9247, 0.0768, 0.9082], ["O", 0.4053, 0.0317, 0.4897], ["O", 0.2784, 0.193, 0.6299], ["Zr", 0.7079, 0.7906, 0.9711], ["O", 0.6326, 0.9458, 0.8988], ["O", 0.8009, 0.8971, 0.0871], ["O", 0.6007, 0.1771, 0.5708], ["O", 0.8736, 0.1185, 0.1445], ["O", 0.6731, 0.5461, 0.6799], ["Zr", 0.5255, 0.265, 0.9066], ["O", 0.0756, 0.3011, 0.7013], ["O", 0.8649, 0.8378, 0.3508], ["O", 0.2166, 0.8777, 0.2857], ["O", 0.4754, 0.6188, 0.234], ["O", 0.4532, 0.0026, 0.2704], ["O", 0.752, 0.6213, 0.9949], ["O", 0.7584, 0.3457, 0.5552], ["O", 0.0731, 0.4177, 0.3732], ["Zr", 0.2559, 0.1856, 0.0185], ["Zr", 0.0467, 0.8638, 0.3649], ["Zr", 0.578, 0.0574, 0.4054], ["O", 0.4446, 0.1106, 0.0278], ["O", 0.093, 0.6685, 0.6318], ["O", 0.1526, 0.0515, 0.0315], ["O", 0.886, 0.311, 0.9955], ["Zr", 0.7937, 0.1621, 0.5746], ["O", 0.8239, 0.2027, 0.7451], ["Zr", 0.0518, 0.5208, 0.7294], ["O", 0.3485, 0.1491, 0.8495], ["O", 0.1453, 0.2675, 0.9026], ["O", 0.6509, 0.8919, 0.302], ["O", 0.025, 0.5345, 0.0602], ["O", 0.6516, 0.1219, 0.2234], ["Zr", 0.4692, 0.4146, 0.3961], ["P", 0.7531, 0.4425, 0.2784], ["O", 0.4414, 0.6179, 0.9944], ["O", 0.9765, 0.4906, 0.5693], ["Zr", 0.2886, 0.6902, 0.2829], ["Zr", 0.4464, 0.1298, 0.657], ["O", 0.8536, 0.8508, 0.8554], ["O", 0.5261, 0.7083, 0.6301], ["Zr", 0.2182, 0.3376, 0.2802], ["Zr", 0.7649, 0.0452, 0.8294], ["O", 0.8057, 0.3137, 0.3008], ["Zr", 0.9928, 0.9973, 0.0557], ["O", 0.0672, 0.0525, 0.6783], ["O", 0.2939, 0.1578, 0.2065], ["Zr", 0.4565, 0.4845, 0.1125], ["Zr", 0.8027, 0.9741, 0.241], ["O", 0.4889, 0.2292, 0.374], ["O", 0.9505, 0.2151, 0.4992], ["O", 0.5688, 0.3209, 0.0877], ["Zr", 0.8797, 0.4996, 0.9849], ["Zr", 0.4831, 0.1814, 0.1892], ["O", 0.7838, 0.9949, 0.6521], ["O", 0.4419, 0.3132, 0.7349], ["P", 0.6454, 0.6828, 0.6855], ["O", 0.5717, 0.812, 0.0777], ["O", 0.2653, 0.8296, 0.5859], ["O", 0.0074, 0.8163, 0.0015], ["Zr", 0.4628, 0.9831, 0.879], ["Zr", 0.6094, 0.3821, 0.6673], ["O", 0.1343, 0.9989, 0.4612], ["P", 0.9773, 0.7904, 0.8778], ["Zr", 0.1154, 0.1669, 0.564], ["Zr", 0.7581, 0.2451, 0.0995], ["O", 0.9268, 0.4311, 0.8248], ["O", 0.4986, 0.4426, 0.552], ["O", 0.1682, 0.3308, 0.1197], ["O", 0.2068, 0.2079, 0.4031], ["Zr", 0.5168, 0.815, 0.2321], ["O", 0.6207, 0.4496, 0.3092], ["O", 0.7651, 0.053, 0.4275], ["Zr", 0.1867, 0.4912, 0.0157], ["O", 0.6943, 0.1703, 0.9597], ["O", 0.8183, 0.5295, 0.3558], ["O", 0.9688, 0.858, 0.5308], ["O", 0.131, 0.6898, 0.3767], ["P", 0.3491, 0.7267, 0.0058], ["O", 0.2304, 0.6759, 0.981], ["O", 0.7678, 0.4515, 0.1485], ["O", 0.2978, 0.4991, 0.3902], ["O", 0.6418, 0.732, 0.8072], ["O", 0.6001, 0.9142, 0.5146], ["O", 0.3978, 0.3583, 0.2291], ["O", 0.7442, 0.7343, 0.6108], ["Zr", 0.4341, 0.8431, 0.5547], ["O", 0.0715, 0.8448, 0.8047], ["O", 0.4328, 0.9557, 0.7093], ["O", 0.2083, 0.4514, 0.6211], ["O", 0.995, 0.9567, 0.2268], ["O", 0.275, 0.5434, 0.162], ["O", 0.3631, 0.3694, 0.9835]]}, "run_times": ["r²SCAN and HSE06 on the channel's crystal in our DFT code (8 atoms): 8 s on 16 vCPUs (Intel Xeon).", "melt, quench and vibrations of the glass with PET-MAD, 6 runs (107 atoms): 3,050 to 3,135 s each on 4 vCPUs (AMD EPYC).", "r²SCAN relaxation of the glass in our DFT code, 6 runs (107 atoms): 244 to 1,217 s each on 16 vCPUs (AMD EPYC, Intel Xeon).", "levels of the glass in our DFT code, once with HSE06 and twice with dielectric-dependent PBE0, 6 runs (107 atoms): 232 to 484 s each on 16 vCPUs (AMD EPYC, Intel Xeon).", "melt and quench of the insulator on the channel with PET-MAD, 10 runs (287 atoms): 834 to 2,010 s each on 16 vCPUs (AMD EPYC, Intel Xeon).", "r²SCAN relaxation of the stack in our DFT code, 10 runs (383 atoms): 207 to 511 s each on 16 vCPUs (AMD EPYC, Intel Xeon)."]}